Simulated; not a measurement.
{"material": "AlN with Zn on 25% of the cation sites and Ti on 25% of the cation sites, stress-free", "series": ["AlN with 12 X on cation sites and 12 Ti on cation sites, in a cell of 48 formula units, stress-free: the element X changes", "AlN with n Zn on cation sites and n Ti on cation sites, in a cell of 48 formula units, stress-free: the number n changes", "AlN with 12 Zn on cation sites and 12 X on cation sites, in a cell of 48 formula units, stress-free: the element X changes"], "method": "Plane-wave PAW DFT in our DFT code, with static nuclei, in a neutral periodic cell of 48 formula units, Al24Zn12Ti12N48. Structures were searched with the learned potential PET-MAD, which also proposed the steps, and relaxed on r²SCAN+rVV10's forces at the k-point (¼, ¼, ¼). Values in r²SCAN, PBEsol and LDA are each relaxed again in that functional, on its own lattice, and HSE06's are single points on the r²SCAN+rVV10 structures. Energies, gaps and charges are taken on four k-points that include Γ, after a search for lower electronic states, which also tries spin in the main method, and in the others if the gap is narrow. A gap is between the last filled and the first empty level there, a defect's included. The smooth cutoff is centred at 570 eV, or 510 eV in HSE06. The cell's size and c/a are free, and it keeps its hexagonal shape. The cations are in one fixed quasi-random arrangement. Coordinations are Hoppe's effective ones, with their weighted bond lengths. The dopants' and vacancies' sites aren't searched again in the reversed state, so it can differ in energy. Uniform reversal is a climbing elastic band on which the columns of atoms along c are held in step. The atoms are otherwise free. A barrier is its top over the starting state. That top wasn't tested for a second unstable direction, so a lower way may lie beside it. The polarisation is half the charge that a reversal moves along c, by Berry phases. Those phases, and the images' and the reversed state's energies, are at (¼, ¼, ¼). The steepest slope is the field along c at which the band's own path would run downhill throughout. Nothing is relaxed in a field, so it only estimates the intrinsic coercive field. Real films switch by nuclei and moving walls, at lower fields. The free path holds no atoms, and its barrier depends on the cell's size. It was searched with PET-MAD, on which its way between the saddles rests. The other methods have only the saddle that is highest in the main one.", "known_errors": ["The checks against measurements give mean differences, for r²SCAN+rVV10 unless another method is named. Our marks were set beforehand. A value's is in brackets, and changes between compositions or stresses have to be within 50% of their size, with 80% going the right way.", "The polarisation, against the remanent one of AlScN, AlBN, AlYN, AlGdN, GaScN and ZnMgO films: 7% off on 15 values (mark 10%); the changes are 37% off; 6 of 6 go the right way. This met our marks.", "The steepest slope of a uniform reversal's energy against its polarisation, in stress-free cells, against alloy films' coercive fields: 4.0 times as large on 9 values (mark 50%). This missed our marks. In clamped AlScN it's 6 times. Films switch by nuclei and moving walls.", "That slope's relative changes, against those of coercive fields: the changes are 39% off; 12 of 14 go the right way. This met our marks.", "Barriers have no measured values. Other dopants weren't checked, nor the effects of vacancies.", "VASP's r²SCAN+rVV10 differs by 1% on 6 barriers (of 228 meV per formula unit on average).", "In undoped crystals, on 24 barriers (of 409 meV per formula unit on average), the differences from the RPA are 3% for r²SCAN+rVV10, 4% for r²SCAN, 8% for PBEsol, 4% for LDA and 2% for HSE06.", "The free path is searched twice, the second time harder, and the lower sound one is kept. ", "Our DFT code warns that the Berry phases' mesh is coarse, but 2×2×4 k-points changed 7 polarisations by 0.2% at most.", "Another quasi-random arrangement of the dopants changed 12 uniform barriers by 4% on average, and 19 meV per formula unit at most."], "starting_state": {"r²SCAN+rVV10": {"a_A": 3.191, "c_A": 5.061, "c_over_a": 1.586, "mean_u": 0.3834, "least_and_most_buckling_of_a_column_A": [0.49, 0.68], "volume_per_cation_site_A3": 22.32, "by_element": {"Al": {"coordination": 3.9, "bond_A": 1.892, "bader_charge_e": 2.5}, "Zn": {"coordination": 3.9, "bond_A": 2.025, "bader_charge_e": 1.12}, "Ti": {"coordination": 3.9, "bond_A": 1.916, "bader_charge_e": 2.03}, "N": {"coordination": 3.8, "bond_A": 1.923, "bader_charge_e": -2.04}}}, "gap_eV": {"r²SCAN+rVV10": 1.38, "HSE06": 2.26}}, "uniform_reversal": {"by the layered hexagonal structure": {"motion": "Each buckled layer flattens, and buckles the other way.", "barrier_meV_per_formula_unit": {"r²SCAN+rVV10": 114.5, "r²SCAN": 125.9, "PBEsol": 89.3, "LDA": 82.5, "HSE06": 118.8}, "polarisation_uC_per_cm2": {"r²SCAN+rVV10": 124.8, "r²SCAN": 124.9, "PBEsol": 124.3, "LDA": 125.8}, "steepest_slope_as_a_field_there_and_back_MV_per_cm": {"r²SCAN+rVV10": [15.8, 14.9], "r²SCAN": [17.0, 16.2], "PBEsol": [13.1, 12.1], "LDA": [12.4, 11.7]}, "reversed_state's_energy_meV_per_formula_unit": {"r²SCAN+rVV10": 6.9, "r²SCAN": 7.4, "PBEsol": 6.0, "LDA": 5.4}, "r²SCAN+rVV10": {"anions'_mean_travel_against_the_cations_A": 1.168, "effective_charge_of_an_anion_over_that_travel_e": -2.98, "images": {"charge_switched_uC_per_cm2": [0.0, 7.2, 19.3, 37.7, 63.7, 98.1, 125.8, 150.5, 184.4, 210.3, 228.9, 241.5, 249.7], "energy_meV_per_formula_unit": [0.0, 9.2, 35.5, 71.7, 102.9, 114.4, 113.0, 113.8, 104.2, 75.9, 41.4, 15.8, 6.9], "largest_force_left_eV_per_A": 0.06}}, "top": {"r²SCAN+rVV10": {"a_A": 3.356, "c_A": 4.335, "c_over_a": 1.292, "mean_u": 0.4767, "least_and_most_buckling_of_a_column_A": [0.09, 0.12], "volume_per_cation_site_A3": 21.14, "by_element": {"Al": {"coordination": 4.3, "bond_A": 1.939, "bader_charge_e": 2.52}, "Zn": {"coordination": 4.4, "bond_A": 2.063, "bader_charge_e": 1.15}, "Ti": {"coordination": 4.4, "bond_A": 1.967, "bader_charge_e": 2.05}, "N": {"coordination": 4.3, "bond_A": 1.97, "bader_charge_e": -2.06}}}, "gap_eV": {"r²SCAN+rVV10": 0.73, "HSE06": 1.58}}}}, "lowest_free_path_found": {"search": "PET-MAD relaxed 10 paths, towards 1 reversed state. The one that was kept, by its r²SCAN+rVV10 top, began as the route by the layered hexagonal structure, taken by single columns. It has 20 high summits in PET-MAD, of which r²SCAN+rVV10 refined 4.", "barrier_meV_per_formula_unit": {"r²SCAN+rVV10": 77.6, "r²SCAN": 74.5, "PBEsol": 72.4, "LDA": 74.4, "HSE06": 73.7}, "r²SCAN+rVV10": {"barrier_eV_per_cell": 3.72, "barrier_over_the_lowest_uniform_one": 0.68, "columns_at_the_top": {"under a fifth of the way": 10, "on their way": 1, "over four fifths of the way": 13}}, "top": {"r²SCAN+rVV10": {"a_A": 3.209, "c_A": 5.078, "c_over_a": 1.583, "mean_u": 0.5127, "least_and_most_buckling_of_a_column_A": [-0.65, 0.68], "volume_per_cation_site_A3": 22.64, "by_element": {"Al": {"coordination": 3.9, "bond_A": 1.885, "bader_charge_e": 2.5}, "Zn": {"coordination": 3.9, "bond_A": 2.019, "bader_charge_e": 1.12}, "Ti": {"coordination": 3.9, "bond_A": 1.924, "bader_charge_e": 2.03}, "N": {"coordination": 3.8, "bond_A": 1.92, "bader_charge_e": -2.04}}}, "gap_eV": {"r²SCAN+rVV10": 1.41, "HSE06": 2.28}}}, "changes": {"from": "AlN, stress-free", "the barrier to uniform reversal by the layered hexagonal structure, in meV per formula unit": {"r²SCAN+rVV10": -111.7, "r²SCAN": -108.9, "PBEsol": -105.2, "LDA": -111.6, "HSE06": -104.8, "methods_agree_on_the_sign": "yes"}, "the barrier on the lowest free path found, in meV per formula unit": {"r²SCAN+rVV10": -17.4, "r²SCAN": -16.9, "PBEsol": -20.1, "LDA": -21.6, "HSE06": -18.3, "methods_agree_on_the_sign": "yes"}, "the polarisation that reverses by the layered hexagonal structure, in μC/cm²": {"r²SCAN+rVV10": -10.2, "r²SCAN": -9.8, "PBEsol": -9.5, "LDA": -10.2, "methods_agree_on_the_sign": "yes"}}, "r²SCAN+rVV10_structure_at_the_top_by_the_layered_hexagonal_structure": {"cell_A": [[10.068, 0.0, 0.0], [0.0, 11.625, 0.0], [0.0, 0.0, 8.671]], "fractional_positions": {"Al": "0.9971 0.0062 0.9967; 0.1616 0.2473 0.9806; 0.9927 0.0019 0.4604; 0.1661 0.2486 0.4720; 0.0017 0.1680 0.7202; 0.1628 0.4119 0.7210; 0.9970 0.6649 0.2294; 0.9965 0.4980 0.4800; 0.9945 0.6614 0.7232; 0.3339 0.1678 0.2286; 0.5007 0.4133 0.2206; 0.5013 0.2501 0.4925; 0.4998 0.9213 0.2283; 0.5035 0.9223 0.7266; 0.8385 0.2460 0.9672; 0.6712 0.0014 0.4730; 0.8339 0.2471 0.4858; 0.6705 0.1661 0.7318; 0.8328 0.4137 0.7269; 0.6666 0.4955 0.9643; 0.8318 0.9162 0.2266; 0.6661 0.4957 0.4905; 0.8335 0.7510 0.4760; 0.6766 0.6647 0.7350", "Zn": "0.0018 0.1678 0.2332; 0.1675 0.4134 0.2286; 0.1725 0.9219 0.2284; 0.1662 0.9239 0.7258; 0.3296 0.0029 0.9747; 0.3313 0.0086 0.4791; 0.3278 0.1629 0.7234; 0.4977 0.4187 0.7354; 0.3283 0.4980 0.9752; 0.3352 0.6656 0.7336; 0.6700 0.0010 0.9803; 0.8365 0.7537 0.9760", "Ti": "0.0018 0.4970 0.9723; 0.1620 0.7585 0.9668; 0.1620 0.7544 0.4860; 0.4952 0.2515 0.9576; 0.5043 0.7543 0.9685; 0.3317 0.6635 0.2188; 0.3330 0.4945 0.4810; 0.5073 0.7511 0.4841; 0.6632 0.1659 0.2197; 0.8301 0.4142 0.2264; 0.6733 0.6649 0.2182; 0.8361 0.9202 0.7309", "N": "0.9889 0.9977 0.2240; 0.1708 0.2470 0.2145; 0.9962 0.1680 0.4804; 0.1592 0.4185 0.4755; 0.9878 0.0051 0.7068; 0.1587 0.2535 0.7119; 0.9986 0.1655 0.9510; 0.1572 0.4122 0.9517; 0.9902 0.5034 0.2133; 0.1616 0.7353 0.2123; 0.9945 0.6616 0.4640; 0.1491 0.9095 0.4660; 0.9935 0.4982 0.7152; 0.1562 0.7398 0.7161; 0.0021 0.6621 0.9640; 0.1498 0.9162 0.9681; 0.3462 0.0048 0.2189; 0.5041 0.2495 0.2094; 0.3371 0.1849 0.4528; 0.5075 0.4137 0.4499; 0.3435 0.9934 0.7127; 0.5120 0.2480 0.7195; 0.3310 0.1797 0.9778; 0.5054 0.4183 0.9830; 0.3408 0.5031 0.2262; 0.5088 0.7526 0.2134; 0.3373 0.6700 0.4533; 0.5149 0.9085 0.4647; 0.3253 0.4970 0.7019; 0.5174 0.7516 0.7162; 0.3355 0.6785 0.9780; 0.5058 0.9111 0.9642; 0.6663 0.9967 0.2308; 0.8272 0.2533 0.2113; 0.6689 0.1693 0.4620; 0.8316 0.4144 0.4656; 0.6669 0.0051 0.7012; 0.8307 0.2524 0.7178; 0.6718 0.1717 0.9667; 0.8310 0.4123 0.9658; 0.6667 0.4981 0.2123; 0.8359 0.7499 0.2292; 0.6710 0.6593 0.4604; 0.8305 0.9135 0.4652; 0.6766 0.5035 0.7190; 0.8351 0.7445 0.7024; 0.6675 0.6585 0.9694; 0.8409 0.9207 0.9659"}}, "run_times": ["one route's r²SCAN+rVV10 relaxations and elastic bands in our DFT code, with starts and steps from PET-MAD (96 atoms): 542 s on 8 vCPUs (AMD EPYC).", "a search for paths with PET-MAD, and its r²SCAN+rVV10 saddles in our DFT code, 2 runs (96 atoms): 2,645 to 3,194 s each on 16 vCPUs (AMD EPYC).", "r²SCAN+rVV10 single points in our DFT code, with a search for lower electronic states and Bader charges (96 atoms): 428 s on 16 vCPUs (AMD EPYC).", "the phases, bands and saddle relaxed again in r²SCAN, in our DFT code, with steps from PET-MAD (96 atoms): 482 s on 8 vCPUs (AMD EPYC).", "r²SCAN single points in our DFT code, with a search for lower electronic states (96 atoms): 161 s on 16 vCPUs (AMD EPYC).", "the phases, bands and saddle relaxed again in PBEsol, in our DFT code, with steps from PET-MAD (96 atoms): 311 s on 8 vCPUs (AMD EPYC).", "PBEsol single points in our DFT code, with a search for lower electronic states (96 atoms): 133 s on 16 vCPUs (AMD EPYC).", "the phases, bands and saddle relaxed again in LDA, in our DFT code, with steps from PET-MAD (96 atoms): 349 s on 8 vCPUs (AMD EPYC).", "LDA single points in our DFT code, with a search for lower electronic states (96 atoms): 372 s on 16 vCPUs (Intel Xeon).", "HSE06 single points in our DFT code, with a search for lower electronic states (96 atoms): 2,578 s on 16 vCPUs (AMD EPYC).", "r²SCAN+rVV10 single points in our DFT code, with a search for lower electronic states and Berry phases (96 atoms): 227 s on 16 vCPUs (AMD EPYC).", "r²SCAN single points in our DFT code, with a search for lower electronic states and Berry phases (96 atoms): 200 s on 16 vCPUs (AMD EPYC).", "PBEsol single points in our DFT code, with a search for lower electronic states and Berry phases (96 atoms): 340 s on 16 vCPUs (Intel Xeon).", "LDA single points in our DFT code, with a search for lower electronic states and Berry phases (96 atoms): 95 s on 16 vCPUs (AMD EPYC)."]}